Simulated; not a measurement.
{"title": "Co-reactant's ligand exchange, on α-cristobalite SiO₂(101) with 4.9 single silanols per nm²: first AlMe₃ monomer binds at O–H and loses Me as CH₄; and in this step MeNH₂ replaces the grafted group's Me with NHMe, releasing CH₄", "sort": "co-reactant's ligand exchange", "process": "Steps of this sort occur in a co-reactant's half-cycle of atomic layer deposition. These molecules and this surface are one of many combinations that were calculated for comparison, and need not be a working process.", "equation": "O–AlMe₂* + MeNH₂ → O–AlMe(NHMe)* + CH₄", "notation": "A star marks what is bound to the surface. The atoms before a grafted atom count the surface's hydrogens that its ligands have taken, and it may be bonded to more. Me is methyl.", "surface": "α-cristobalite SiO₂(101) with 4.9 single silanols per nm², carrying the product of O–H* + AlMe₃ → O–AlMe₂* + CH₄. Its Al atom is bonded to one O and one OH of the face's own", "molecules": ["AlMe₃, trimethylaluminium (TMA)", "MeNH₂, methylamine", "CH₄, methane"], "series": [{"series": "on α-cristobalite SiO₂(101) with 4.9 single silanols per nm²: first MMe₃ binds at O–H and loses Me as CH₄; and in this step MeNH₂ replaces the grafted group's Me with NHMe, releasing CH₄", "what_changes": "the central atom M", "here": "Al"}, {"series": "on α-cristobalite SiO₂(101) with 4.9 single silanols per nm²: first AlL₃ binds at O–H and loses L as HL; and in this step MeNH₂ replaces the grafted group's L with NHMe, releasing HL", "what_changes": "the ligand L", "here": "Me"}, {"series": "on α-cristobalite SiO₂(101) with 4.9 single silanols per nm²: first a precursor of Al binds at O–H and loses Me as CH₄; and in this step MeNH₂ replaces the grafted group's Me with NHMe, releasing CH₄", "what_changes": "the rest of the precursor", "here": "AlMe₃ monomer"}, {"series": "on α-cristobalite SiO₂(101) with 4.9 single silanols per nm²: first AlMe₃ monomer binds at O–H and loses Me as CH₄; and in this step HY replaces the grafted group's Me with Y, releasing CH₄", "what_changes": "the molecule HY", "here": "MeNH₂"}], "method": {"slab": "The slab was cut from the bulk crystal, with two sheets of tetrahedra. Its lowest layers are held at the bulk's places, and their cut bonds are capped with H. Its top was annealed with the learned potential PET-MAD-S 1.6, and r²SCAN+rVV10 then chose among several forms. The cell has r²SCAN+rVV10's own lattice constants. For this record DFT relaxed all but the 40 held atoms of the slab's 120 (AlSi₃₂C₂H₂₁O₆₄), in a periodic cell of 12.86 by 12.86 Å at 99° (1.63 nm²) that is 25 Å high. Any DFT that went into making the slab beforehand, as for its lattice constants, was done in our DFT code, another plane-wave PAW code.", "dft": "Plane-wave PAW DFT in VASP 6.6.1, with a cutoff of 500 eV, the Γ point alone, Gaussian smearing of 0.01 eV and a dipole correction. Each gas is one molecule in a box, at the same cutoff. The PAW datasets are VASP's Al, C_GW_new, H_GW, N_GW_new, O_GW_new and Si, whose projectors are applied in real space on slabs. Structures were converged on r²SCAN+rVV10's own forces, to 0.03 eV/Å unless a doubt says otherwise, by our optimiser, in which a learned potential only chooses the next point. Each energy is then a single point from a fresh start, with its total moment held at a whole number. Where a closed shell on a slab had orbitals that polarise easily, or a narrow gap, a start with opposed moments was tried too, and a triplet if that won, if the gap was narrow or, in r²SCAN+rVV10, if one atom had filled and empty levels close together. A molecule with a small gap was tried at other total moments. Other methods began from r²SCAN+rVV10's moments, and on a slab kept an open shell's total. The lowest state is given, and that search can miss a lower one. The values in HSE06-D3(BJ), rev-vdW-DF2 and RPBE are such single points on r²SCAN+rVV10's structures, and not those methods' own minima or saddles. RPBE has no dispersion term, so can put a state that dispersion binds, as it does a large adsorbed molecule, far too high. Short launches in RPBE start each run, seed its spins, and print the charges of r²SCAN+rVV10's orbitals, which they then hold still. Their energies and forces, of which VASP can warn, aren't used.", "search": "Paths were searched with the potential PET-MAD (PET-MAD-S 1.6, learned from r²SCAN without spin), with D3(BJ) added. From 6 choices of reacting atoms it relaxed 224 poses with the bonds half made, tried to climb from 32 of them to saddles, and drove the bonds from 20 other starts, and found 38 paths, repeats included. The choices were of these sorts: at the grafted Al, with the molecule's hydrogen going straight to the Me; at the grafted Al, with the molecule's proton passed on by an OH bonded to one Si; at the grafted Al, with the molecule's proton passed on by an OH bonded to one Al and one Si. A second learned potential made 162 further searches for saddles and relaxed 200 poses of the adsorbed gas. 6 of the lowest paths were then tried in DFT. The record gives one that runs downhill from the gas if there is one, and otherwise the lowest, preferring those without side reactions. Each saddle has a negative curvature in DFT, and was followed down on both sides. A lower path, or another reaction altogether, may exist. Any barrier between the gas and the path's start wasn't searched for in DFT.", "clusters": "A value “on a cluster” is the slab's in HSE06-D3(BJ), plus the named method's less HSE06-D3(BJ)'s on C3H24AlNO4Si3, which is cut from each structure around the reacting atoms, with H on its 10 cut bonds. A gas is its own cluster. Those runs are PySCF's, all-electron and scalar-relativistic (X2C), with density fitting and no counterpoise correction. The functionals are in x2c-TZVPPall with added diffuse functions, and the VV10 and rVV10 terms are evaluated on densities that were converged without them. Whatever the cluster leaves out, such as most of a molecule's binding by dispersion, stays the hybrid's. As a test of the cut, the change from r²SCAN+rVV10 to HSE06-D3(BJ) in the barrier differs by 0.01 eV between cluster and slab, or 1% of that value. In six other cases, ωB97M-V's values on a cluster lay a mean 0.07 eV (6%) from its values on the whole slab in our DFT code, mostly binding more, and 0.19 eV (25%) for one adsorption.", "zero_point_terms": "They are harmonic, from the vibrations of 15 atoms at and around the reacting bonds, with all the others held. Each is for r²SCAN+rVV10's own states, and needn't suit a method whose value is between others. None is given for a value whose free molecule isn't wholly among those atoms. DFT's are from central differences of 0.03 Å, which soften the turning of an X–H, so that a free H₂'s or HF's reads up to about 200i cm⁻¹. "}, "known_errors": ["This sort of step missed our check against measurements. Against 4 measured apparent activation energies, of silanes with silica's OH and of water with Al–CH₃, with zero-point terms added, r²SCAN+rVV10 was off by 0.27 eV on average (31% of their mean size), and too low in 2. On the same structures the error was 0.26 eV (30%) in HSE06-D3(BJ), 0.28 eV (33%) in rev-vdW-DF2, 0.48 eV (56%) in RPBE. Of 5 differences over 0.3 eV between those cases, r²SCAN+rVV10 had the right sign in 3, and was off by 0.45 eV (55%) on average. One reference was measured in supercritical CO₂, and one is our slope through two measured rates. No barrier of a metal precursor, or on a nitride, was checked. As a rough test of energies, one molecule's ligand exchanges in r²SCAN+rVV10 released this share of a whole cycle's measured heat, which includes the film's condensation: 72% for Al₂O₃. These checks, and any counts of repeated searches, are from calculations in our DFT code, another code. On our DFT code's structures for 81 cases, VASP's barriers and energies differed from that code's by a mean 0.016 eV in r²SCAN+rVV10 (1.4% of their mean size), by 0.009 eV or less in HSE06-D3(BJ) and RPBE (under 1%), and by 0.031 eV in rev-vdW-DF2 (3%). In the 38 quickest of 64 cases that were repeated whole, r²SCAN+rVV10's values differed by a median 0.013 eV (1%). But three of those searches ended with another path or site, and had values up to fourfold, or 1.5 eV, apart.", "In 97 random steps of this kind, searched with one potential, a second search with twice the tries found a path more than 0.1 eV lower, or one with no barrier, in 16, where barriers averaged 0.9 eV. Three slower ones hadn't ended, and neither search can find a mechanism that wasn't among its routes.", "In our DFT code, a finer k-mesh moved barriers and reaction energies by under 0.01 eV on average (under 1%), and by 0.17 eV at most.", "Energies are electronic ones, extrapolated to no smearing, with no zero-point, thermal or entropy terms and no spin–orbit coupling. They hold for this slab and coverage, and the slab's size wasn't varied for this case."], "doubts": ["Some of these results are doubtful; see the notes after them."], "reacting_bonds": {"site_and_mechanism": "at the grafted Al, with the molecule's proton passed on by an OH bonded to one Si", "bonds_to_form": ["Al112–N122", "H126–O106", "H109–C113"], "bonds_to_break": ["N122–H126", "O106–H109", "Al112–C113"]}, "outcome": "Two saddles were found on the path.", "values": [{"quantity": "barrier", "definition": "The energy of saddle 1 less that of the adsorbed complex. It's the path's largest rise from a minimum to a later saddle. The path itself starts 0.12 eV above the latter, and no barrier between those two was calculated.", "eV": {"r²SCAN+rVV10": 0.85, "HSE06-D3(BJ)": 0.99, "rev-vdW-DF2": 0.84, "RPBE": 1.06, "ωB97M-V on a cluster": 1.08}, "agreement": "The slab's 3 methods with dispersion span 0.15 eV, or 18% of r²SCAN+rVV10's value.", "zero_point_term_to_add_eV": {"r²SCAN+rVV10": -0.09}}, {"quantity": "saddle's energy from the gas", "definition": "The energy of saddle 1 less that of the reactants apart. It's negative where the saddle lies below the gas's level.", "eV": {"r²SCAN+rVV10": -0.3, "HSE06-D3(BJ)": -0.2, "rev-vdW-DF2": -0.29, "RPBE": 0.22, "ωB97M-V on a cluster": -0.06}, "agreement": "The slab's 3 methods with dispersion agree on the sign, and span 0.10 eV, or 33% of r²SCAN+rVV10's value. RPBE, without dispersion, has the opposite sign to r²SCAN+rVV10."}, {"quantity": "reverse barrier", "definition": "The energy of saddle 1 less that of the path's end. It's the largest such rise on the way back from the path's end.", "eV": {"r²SCAN+rVV10": 0.28, "HSE06-D3(BJ)": 0.34, "rev-vdW-DF2": 0.26, "RPBE": 0.43, "ωB97M-V on a cluster": 0.47}, "agreement": "The slab's 3 methods with dispersion span 0.08 eV, or 29% of r²SCAN+rVV10's value.", "zero_point_term_to_add_eV": {"r²SCAN+rVV10": -0.05}}, {"quantity": "adsorption energy", "definition": "The energy of the adsorbed complex less that of the reactants apart. It's negative where the gas binds. The value includes a change of the surface's own, in which O105–Al112 parted. Only places near the reacting sites were searched.", "eV": {"r²SCAN+rVV10": -1.16, "HSE06-D3(BJ)": -1.19, "rev-vdW-DF2": -1.14, "RPBE": -0.85, "ωB97M-V on a cluster": -1.14}, "agreement": "The slab's 3 methods with dispersion agree on the sign, and span 0.05 eV, or 4% of r²SCAN+rVV10's value. RPBE, without dispersion, has the same sign as r²SCAN+rVV10."}, {"quantity": "reaction energy, with further reactions", "definition": "The energy of the products apart less that of the reactants apart. It's negative where the step releases energy. The surface after was relaxed from this path's end, and may not be in its lowest form. It isn't that of the equation as written, since other bonds have changed too (in the surface after the step, O100–H126 and H104–N122 formed).", "eV": null, "withheld_because": ["The surface after the step isn't the equation's product, since H126–O106 parted again as it relaxed."]}, {"quantity": "reaction energy to the lowest product found", "definition": "The same equation's energy, to the lowest product of a separate search over sites and conformers, which a learned potential proposed and DFT relaxed. No path to that product was calculated. This case's series take this value. Its route or site, before it relaxed: at the grafted Al, with the molecule's proton passed on by an OH bonded to one Si. In it O106 is bonded to H126 and Si82; Al112 is bonded to O98, N122, C117 and O105; N122 is bonded to H127, C121 and Al112; H126 is bonded to O106.", "eV": {"r²SCAN+rVV10": -1.27, "HSE06-D3(BJ)": -1.18, "rev-vdW-DF2": -1.27, "RPBE": -1.01}, "agreement": "The slab's 3 methods with dispersion agree on the sign, and span 0.09 eV, or 7% of r²SCAN+rVV10's value. RPBE, without dispersion, has the same sign as r²SCAN+rVV10."}, {"quantity": "reaction energy before anything leaves", "definition": "The energy of the path's end less that of the reactants apart.", "eV": {"r²SCAN+rVV10": -0.58, "HSE06-D3(BJ)": -0.54, "rev-vdW-DF2": -0.55, "RPBE": -0.21, "ωB97M-V on a cluster": -0.53}, "agreement": "The slab's 3 methods with dispersion agree on the sign, and span 0.04 eV, or 7% of r²SCAN+rVV10's value. RPBE, without dispersion, has the same sign as r²SCAN+rVV10."}, {"quantity": "desorption energy of what leaves, with further reactions", "definition": "The energy of the products apart less that of the path's end. It includes the surface's relaxation afterwards, and no barrier to it was searched for. It isn't that of the equation as written, since other bonds have changed too (in the surface after the step, O100–H126 and H104–N122 formed).", "eV": null, "withheld_because": ["The surface after the step isn't the equation's product, since H126–O106 parted again as it relaxed."]}], "rate_constants": {"about": "log₁₀ of rates in s⁻¹ over one saddle at one site, by harmonic transition-state theory. Each takes its method's energies, and r²SCAN+rVV10's quantum vibrations of the atoms that the zero-point terms cover, with those under 50 cm⁻¹ raised to that. The spread is that of the methods with dispersion. It isn't the whole error, since tunnelling, other paths, anharmonic motion and the other atoms' entropy are left out. None is given where a barrier is too low for the theory, or from a molecule that the method binds by under 3kT. They haven't been checked against measurements, and aren't rates of growth or etching.", "tables": [{"of": "From the adsorbed complex over saddle 1. The molecule can desorb instead, so this doesn't rank gases by how readily they react.", "rates": [{"celsius": 100, "log10_per_second": {"r²SCAN+rVV10": 1.7, "HSE06-D3(BJ)": -0.3, "rev-vdW-DF2": 1.8, "RPBE": -1.2, "ωB97M-V on a cluster": -1.4}, "spread_in_decades": 3.2}, {"celsius": 200, "log10_per_second": {"r²SCAN+rVV10": 3.8, "HSE06-D3(BJ)": 2.3, "rev-vdW-DF2": 3.9, "RPBE": 1.6, "ωB97M-V on a cluster": 1.4}, "spread_in_decades": 2.5}, {"celsius": 300, "log10_per_second": {"r²SCAN+rVV10": 5.2, "HSE06-D3(BJ)": 4.0, "rev-vdW-DF2": 5.3, "RPBE": 3.4, "ωB97M-V on a cluster": 3.2}, "spread_in_decades": 2.1}, {"celsius": 400, "log10_per_second": {"r²SCAN+rVV10": 6.2, "HSE06-D3(BJ)": 5.1, "rev-vdW-DF2": 6.3, "RPBE": 4.6, "ωB97M-V on a cluster": 4.5}, "spread_in_decades": 1.8}]}]}, "notes": ["Where two minima follow each other on the path, the saddle between them wasn't located. They can differ in conformation or in bonding.", "HSE06-D3(BJ)'s exact exchange is on VASP's coarser grid (PRECFOCK = Fast). "], "states": {"about": "All of these are r²SCAN+rVV10's, unless a key names another method. An atom's number is its place in the cell, and a bonded neighbour is any atom within about 1.3 times the sum of the covalent radii, which at a saddle can be a mere contact. Energies count from the surface before the step, with any arriving gas far away. An imaginary wavenumber is from DFT's curvature along a direction that the optimiser's model gave, so its size is roughly a lower limit. Stiff vibrations are the harmonic ones above 1300 cm⁻¹, of the atoms around the reacting bonds alone. A slab's gap and edges are those of the whole thin slab at its k-points, surface states and underside included, so they aren't the material's own. Where a molecule has no bound empty level, its LUMO is a state of its box. The dipole is the whole cell's, and is positive where its positive end is on top. Bader's charges are from VASP's smooth valence density, in basins that critic2 found, and in tests lay up to 0.23 e from those of our DFT code (about 6% of Si's, and 10% of H's). ", "in_order": [{"state": "the surface before the step", "is": "a minimum", "lengths_Å": {"H109–C113": 2.29, "O106–H109": 0.97, "Al112–C113": 1.96}, "stiff_vibrations_per_cm": [1459, 1466, 2983, 3054, 3065, 3725], "bonded_neighbours_Å": {"O106": "H109 0.97, Si82 1.62", "H109": "O106 0.97", "Al112": "O98 1.75, O105 1.99, C113 1.96, C117 1.96", "C113": "H114 1.10, H115 1.10, H116 1.10, Al112 1.96"}, "bader_charges_e": {"O106": -1.46, "H109": 0.65, "Al112": 2.37, "C113": -0.65}, "gap_eV": {"r²SCAN+rVV10": 5.11, "HSE06-D3(BJ)": 5.93}, "band_edges_from_the_vacuum_eV": {"r²SCAN+rVV10": {"highest_filled": -6.67, "lowest_empty": -1.56}, "HSE06-D3(BJ)": {"highest_filled": -7.3, "lowest_empty": -1.37}}, "dipole_e_Å": -0.08}, {"state": "the arriving gas", "is": "a molecule of CH₅N", "lengths_Å": {"N122–H126": 1.01}, "stiff_vibrations_per_cm": [1331, 1656, 3470, 3550], "bonded_neighbours_Å": {"N122": "H127 1.01, H126 1.01, C121 1.46", "H126": "N122 1.01"}, "bader_charges_e": {"N122": -1.16, "H126": 0.39}, "homo_lumo_gap_eV": {"r²SCAN+rVV10": 5.5, "HSE06-D3(BJ)": 6.0}}, {"state": "the adsorbed complex", "is": "a minimum off the path, the lowest that was found with the gas whole, which may lie at another site", "energy_eV": -1.16, "lengths_Å": {"N122–H126": 1.02, "N122–Al112": 2.0, "H127–Al112": 2.51}, "bonded_neighbours_Å": {"Al112": "O98 1.77, C117 1.96, C113 1.96, N122 2.00", "N122": "H126 1.02, H127 1.03, C121 1.48, Al112 2.00", "H126": "N122 1.02", "H127": "N122 1.03"}, "bader_charges_e": {"Al112": 2.36, "N122": -1.36, "H126": 0.44, "H127": 0.51, "sum over the atoms from the gas": 0.02}, "gap_eV": {"r²SCAN+rVV10": 4.66, "HSE06-D3(BJ)": 5.42}, "dipole_e_Å": 0.18, "other_bonds_since_the_reactants": "O105–Al112 parted"}, {"state": "the path's start", "is": "a minimum", "energy_eV": -1.04, "lengths_Å": {"Al112–N122": 2.01, "H126–O106": 3.56, "H109–C113": 2.66, "N122–H126": 1.02, "O106–H109": 0.97, "Al112–C113": 1.97}, "other_bonds_since_the_reactants": "O105–Al112 parted"}, {"state": "saddle 1", "is": "a saddle", "energy_eV": -0.3, "lengths_Å": {"Al112–N122": 1.96, "H126–O106": 1.8, "H109–C113": 1.31, "N122–H126": 1.03, "O106–H109": 1.34, "Al112–C113": 2.09}, "angles_deg": {"H126–N122–Al112": 100, "C113–Al112–N122": 105, "N122–H126–O106": 147, "H109–O106–H126": 81, "O106–H109–C113": 167, "Al112–C113–H109": 74}, "imaginary_wavenumber_per_cm": 887, "bonded_neighbours_Å": {"O106": "Si82 1.59", "H109": "C113 1.31", "Al112": "O98 1.71, C117 1.94, C113 2.09, N122 1.96", "C113": "H115 1.09, H116 1.09, H114 1.10, H109 1.31, Al112 2.09", "N122": "H127 1.02, H126 1.03, C121 1.48, Al112 1.96", "H126": "N122 1.03"}, "bader_charges_e": {"O106": -1.5, "H109": 0.41, "Al112": 2.39, "C113": -0.65, "N122": -1.43, "H126": 0.53}, "gap_eV": {"r²SCAN+rVV10": 5.72, "HSE06-D3(BJ)": 6.49}, "dipole_e_Å": 0.57, "other_bonds_since_the_reactants": "O105–Al112 parted"}, {"state": "intermediate 1", "is": "a minimum", "energy_eV": -0.5, "lengths_Å": {"Al112–N122": 1.91, "H126–O106": 1.48, "H109–C113": 1.11, "N122–H126": 1.09, "O106–H109": 1.98, "Al112–C113": 2.32}, "other_bonds_since_the_reactants": "O105–Al112 parted"}, {"state": "intermediate 2", "is": "a minimum", "energy_eV": -0.48, "lengths_Å": {"Al112–N122": 1.89, "H126–O106": 1.41, "H109–C113": 1.09, "N122–H126": 1.12, "O106–H109": 2.14, "Al112–C113": 2.4}, "other_bonds_since_the_reactants": "O105–Al112 parted"}, {"state": "saddle 2", "is": "a saddle", "energy_eV": -0.47, "lengths_Å": {"Al112–N122": 1.86, "H126–O106": 1.24, "H109–C113": 1.09, "N122–H126": 1.24, "O106–H109": 2.32, "Al112–C113": 2.5}, "angles_deg": {"H126–N122–Al112": 106, "C113–Al112–N122": 90, "N122–H126–O106": 174, "H109–O106–H126": 73, "O106–H109–C113": 142, "Al112–C113–H109": 100}, "bonded_neighbours_Å": {"O106": "H126 1.24, Si82 1.58", "H109": "C113 1.09", "Al112": "O98 1.69, N122 1.86, C117 1.93, C113 2.50", "C113": "H109 1.09, H116 1.09, H115 1.10, H114 1.10, Al112 2.50", "N122": "H127 1.02, H126 1.24, C121 1.48, Al112 1.86", "H126": "O106 1.24, N122 1.24"}, "bader_charges_e": {"O106": -1.53, "H109": 0.14, "Al112": 2.37, "C113": -0.13, "N122": -1.49, "H126": 0.6}, "gap_eV": {"r²SCAN+rVV10": 5.74, "HSE06-D3(BJ)": 6.57}, "dipole_e_Å": 0.68, "other_bonds_since_the_reactants": "O105–Al112 parted"}, {"state": "the path's end", "is": "a minimum", "energy_eV": -0.58, "lengths_Å": {"Al112–N122": 1.84, "H126–O106": 0.99, "H109–C113": 1.09, "N122–H126": 1.85, "O106–H109": 2.8, "Al112–C113": 2.55}, "bonded_neighbours_Å": {"O106": "H126 0.99, Si82 1.61", "H109": "C113 1.09", "Al112": "O98 1.70, N122 1.84, C117 1.93", "C113": "H116 1.09, H109 1.09, H115 1.10, H114 1.10", "N122": "H127 1.02, C121 1.48, Al112 1.84", "H126": "O106 0.99"}, "bader_charges_e": {"O106": -1.53, "H109": 0.09, "Al112": 2.37, "C113": -0.12, "N122": -1.54, "H126": 0.68}, "gap_eV": {"r²SCAN+rVV10": 5.33, "HSE06-D3(BJ)": 6.14}, "dipole_e_Å": 0.42, "other_bonds_since_the_reactants": "O105–Al112 parted"}, {"state": "the surface after the step", "is": "a minimum", "lengths_Å": {"Al112–N122": 2.0, "H126–O106": 2.29, "N122–H126": 2.83}, "stiff_vibrations_per_cm": [1388, 3470, 3522], "bonded_neighbours_Å": {"O106": "Si82 1.60, Al112 1.76", "Al112": "O98 1.74, O106 1.76, C117 1.94, N122 2.00", "N122": "H127 1.02, H104 1.02, C121 1.48, Al112 2.00", "H126": "O100 0.97"}, "bader_charges_e": {"O106": -1.63, "Al112": 2.42, "N122": -1.35, "H126": 0.68}, "gap_eV": {"r²SCAN+rVV10": 5.44, "HSE06-D3(BJ)": 6.21}, "band_edges_from_the_vacuum_eV": {"r²SCAN+rVV10": {"highest_filled": -6.61, "lowest_empty": -1.17}, "HSE06-D3(BJ)": {"highest_filled": -7.3, "lowest_empty": -1.08}}, "dipole_e_Å": 0.41, "other_bonds_since_the_reactants": "O100–H126, H104–N122 and O106–Al112 formed, and O100–H104 and O105–Al112 parted"}, {"state": "the leaving gas", "is": "a molecule of CH₄", "lengths_Å": {"H109–C113": 1.09}, "bonded_neighbours_Å": {"H109": "C113 1.09", "C113": "H109 1.09, H115 1.09, H114 1.09, H116 1.09"}, "bader_charges_e": {"H109": 0.03, "C113": 0.07}, "homo_lumo_gap_eV": {"r²SCAN+rVV10": 9.68, "HSE06-D3(BJ)": 10.15}}]}, "structures": {"about": "Positions in Å of the reacting groups and the atoms that hold them, with the vacuum along +z. The slab is periodic in its plane, so two bonded atoms may be printed a cell apart. The minima and saddles are r²SCAN+rVV10's.", "the path's start": "Si82 3.39 2.75 12.76; O98 3.18 -1.37 13.80; O106 2.98 2.09 14.20; H109 3.48 1.33 14.53; Al112 2.62 -1.67 15.44; C113 3.29 -0.27 16.65; H114 3.23 -0.57 17.70; H115 2.75 0.68 16.58; H116 4.35 -0.05 16.46; C117 2.66 -3.58 15.90; C121 -0.06 -1.32 16.58; N122 0.65 -1.28 15.28; H123 -1.12 -1.12 16.47; H124 0.07 -2.32 17.02; H125 0.38 -0.59 17.26; H126 0.49 -0.36 14.85; H127 0.21 -1.94 14.65", "saddle 1": "Si82 3.31 2.72 12.81; O98 3.42 -1.39 13.83; O106 2.95 2.01 14.19; H109 3.87 1.30 14.86; Al112 3.58 -0.75 15.40; C113 4.88 0.89 15.59; H114 5.59 0.05 15.46; H115 4.79 1.12 16.65; H116 5.42 1.71 15.12; C117 4.02 -1.91 16.90; C121 1.33 0.41 16.99; N122 1.79 0.01 15.64; H123 0.33 0.85 16.94; H124 1.31 -0.47 17.64; H125 2.02 1.14 17.39; H126 1.86 0.85 15.03; H127 1.10 -0.60 15.19", "saddle 2": "Si82 3.31 2.77 12.85; O98 3.40 -1.52 13.87; O106 2.89 2.18 14.26; H109 4.63 1.42 15.59; Al112 3.24 -1.12 15.50; C113 5.05 0.51 16.02; H114 5.16 -0.26 15.25; H115 4.51 0.21 16.92; H116 6.09 0.66 16.34; C117 3.47 -2.37 16.95; C121 1.53 0.87 16.82; N122 1.99 0.27 15.55; H123 0.78 1.63 16.62; H124 1.10 0.12 17.49; H125 2.37 1.35 17.32; H126 2.48 1.18 14.87; H127 1.18 0.00 15.00", "the path's end": "Si82 3.39 2.75 12.82; O98 3.35 -1.49 13.86; O106 3.26 2.17 14.32; H109 5.47 1.41 15.86; Al112 3.00 -1.04 15.46; C113 4.97 0.47 16.10; H114 4.91 -0.05 15.13; H115 4.00 0.76 16.53; H116 5.54 -0.13 16.79; C117 3.37 -2.22 16.94; C121 1.03 0.63 16.71; N122 1.61 0.17 15.43; H123 0.17 1.29 16.55; H124 0.70 -0.19 17.36; H125 1.77 1.21 17.26; H126 2.58 1.50 14.58; H127 0.88 -0.26 14.86"}, "notes_on_the_results": {"doubts": ["The products apart lie below the path's end, so the surface or the molecule has rearranged, and the desorption energy is no plain binding energy.", "By the surface after the step, O100–H126 and H104–N122 formed, and O100–H104 parted too. The equation doesn't show that, and the energies include it."]}, "run_times": ["search for the lowest product with the learned potential PET-MAD and D3(BJ), 2 runs (125 to 127 atoms): 859 to 918 s each on 16 vCPUs (AMD EPYC).", "first guesses at the step's saddles with the learned potential PET-MAD and D3(BJ), 2 runs (125 to 127 atoms): 530 to 577 s each on 16 vCPUs (AMD EPYC).", "relaxations with a learned potential, and not DFT, 3 runs (120 to 127 atoms): 44 to 61 s each on one shared H100.", "checks of the proposed structures with the learned potential PET-MAD and D3(BJ), 3 runs (125 to 127 atoms): 47 to 493 s each on 8 vCPUs (AMD EPYC, Intel Xeon).", "search for the step's paths with the learned potential PET-MAD and D3(BJ) (127 atoms): 4,887 s on 16 vCPUs (AMD EPYC).", "searches for saddles and their ends with a learned potential, and not DFT, 3 runs (127 atoms): 38 to 260 s each on one shared H100.", "single points of a molecule or a capped cluster in HSE06-D3(BJ), ωB97M-V, r²SCAN+rVV10, in a triple-zeta basis, in PySCF, 3 runs (5 to 29 atoms): 17 to 265 s each on 8 vCPUs (AMD EPYC).", "single points of a molecule or a capped cluster in HSE06-D3(BJ), ωB97M-V, r²SCAN+rVV10, in a triple-zeta basis, in PySCF, 5 runs (31 to 36 atoms): 240 to 360 s each on 16 vCPUs (AMD EPYC)."]}